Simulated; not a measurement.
{"material": "Pm-3m LaAlO₃(110) on Fm-3m ZrN(100)", "what": "A dielectric film's permittivity, and the inverse capacitance of its ideal interface, calculated in r²SCAN+rVV10", "check_against_measurements": "The interface capacitance from this method failed its check against measurements, so it is only an ideal, abrupt interface's and shouldn't be taken for a real device's. On six measured capacitors it did worse than guessing, being about 60 m²/F too low for two of amorphous Al₂O₃, for which sapphire stood in, and from 7 too low to 9 too high for the others. The permittivities were far better than guessing, but also missed the bars that were set beforehand: the static one through a few crystals with soft modes, and the electronic one narrowly.", "cell": {"method": "Both lattices are from r²SCAN+rVV10 in VASP, and the electrode is strained to fit the film. This is the pair's smallest fit, whose faces needn't be those that would grow. The learned potential PET-MAD, with D3's dispersion, relaxed 32 placings and chose the endings and how the two lie. r²SCAN+rVV10 in our DFT code then relaxed the stack to 0.01 eV/Å, within any symmetry that it nearly had, and with the electrode's last 3 Å held where that potential left it. The DFT runs have no spin. It wasn't searched for unstable modes, and nothing tests whether the two would react.", "film": {"bulk_lattice_lengths_A": [3.775, 3.775, 3.775], "atoms": 120, "thickness_between_outer_atoms_A": 20.8, "plane_at_the_interface_before_relaxing": "3 O"}, "electrode": {"bulk_lattice_lengths_A": [4.58, 4.58, 4.58], "atoms": 60, "thickness_between_outer_atoms_A": 9.5, "plane_at_the_interface_before_relaxing": "6 Zr and 6 N", "strain_in_the_plane": "+0.9% and −4.8%"}, "shortest_distance_across": "2.11 Å, from the electrode's Zr to the film's O"}, "definitions": "The permittivity is along the film's normal. For a film of thickness t, 1/C per area is t/(ε ε₀) plus this one interface's inverse capacitance, and a capacitor's other interface adds its own. t counts from where the film would begin if all its atoms had the density of its middle, and each Å by which that plane is moved into the film adds 11.29/ε m²/F. A negative value only means that the film acts thinner than t. The added oxide thickness is the same quantity in Å of SiO₂. The electrode's imperfect screening is included. A small part of that, the Fermi level's rise within its bands, was worked out from its levels outside the program. Here t counts from 1.63 Å above the electrode's highest atom. Our DFT code's own output counts t from the input's dielectric_boundary, midway between the two sides, and lacks that small part, so it prints another value.", "with_relaxed_ions": {"method": "r²SCAN+rVV10, on 4×3 k-points with 0.15 eV of Gaussian smearing. A charged sheet over the film draws in 3×10¹² holes per cm², and the values come from a straight line through the potential's change in the film. The ions relax in its field, at 0 K, with the film free along its normal and in shear but clamped in its plane. Constant forces cancel those that the first relaxation left. Electrons were tried first, with frozen ions, and gave no value.", "program": "Our DFT code (PAW, 500 eV)", "known_error": "The permittivity was a median of 4% from measurements at room temperature, on 39 crystals, but four of the five measured above 30 came out 18 to 110% too high. The inverse capacitance failed its check, and in trials on about 40 stacks a thicker film, a tighter relaxation or an electrode's finer k-mesh moved it by up to 0.8 m²/F, but for one that then fell into another structure.", "warnings": ["Some of these results are doubtful; see the notes after them."], "errors_from_the_lines_bend_and_any_leak_alone": {"permittivity": 0.1, "inverse_capacitance_m2_per_F": 0.02}, "static_permittivity": 29.7, "inverse_interface_capacitance_m2_per_F": -0.1, "added_oxide_thickness_A": 0.0, "notes_on_the_results": {"warnings": ["The gate stack's results may be far off because 0.1% of the carriers leaked into the film. Try fewer carriers or a smaller smearing width. If the film atoms closest to the channel are conducting, move dielectric_boundary past them."]}}, "with_frozen_ions": {"method": "r²SCAN+rVV10, on 4×3 k-points with 0.15 eV of Gaussian smearing. A charged sheet over the film draws in 3×10¹² holes per cm², and the values come from a straight line through the potential's change in the film. The ions are frozen. Electrons were tried first, with frozen ions, and gave no value.", "program": "Our DFT code (PAW, 500 eV)", "known_error": "The permittivity was 5% too high on average, against 36 measured crystals. This inverse capacitance wasn't compared with measurements. A k-mesh twice as fine moved it by up to 0.3 m²/F on ten electrodes. VASP repeated it within 0.5 on five of the six stacks that had a value in both codes.", "warnings": ["Some of these results are doubtful; see the notes after them."], "errors_from_the_lines_bend_and_any_leak_alone": {"permittivity": 0.01, "inverse_capacitance_m2_per_F": 0.08}, "electronic_permittivity": 4.48, "inverse_interface_capacitance_m2_per_F": 1.4, "added_oxide_thickness_A": 0.5, "notes_on_the_results": {"warnings": ["The gate stack's results may be far off because 0.2% of the carriers leaked into the film. Try fewer carriers or a smaller smearing width. If the film atoms closest to the channel are conducting, move dielectric_boundary past them."]}}, "bulk_crystal": {"method": "The dielectric response of the film's bulk crystal in r²SCAN+rVV10, along the film's normal, at 0 K and in a fixed cell", "program": "our DFT code", "known_error": "Against measurements, the electronic value was 5% too high on average (41 crystals). The static one was a median of 5% off (43), but up to 60% too high where a mode is soft, and over three times too high in rutile.", "pressure_at_this_lattice_GPa": 0.5, "static_permittivity": 29.5, "electronic_permittivity": 4.48}, "structure": {"about": "As relaxed above. The first 120 atoms are the film's.", "cell_in_the_plane_A": [[3.775, 5.338], [-7.55, 5.338]], "symbols": "O La Al O O O La Al O O O La Al O O O La Al O O O La Al O O O La Al O O O La Al O O O La Al O O O La Al O O O La Al O O O La Al O O O La Al O O O La Al O O O La Al O O O La Al O O O La Al O O O La Al O O O La Al O O O La Al O O O La Al O O O La Al O O O La Al O O O La Al O O O La Al O O Zr N Zr N Zr N Zr N Zr N Zr N Zr N Zr N Zr N Zr N Zr N Zr N Zr N Zr N Zr N Zr N Zr N Zr N Zr N Zr N Zr N Zr N Zr N Zr N Zr N Zr N Zr N Zr N Zr N Zr N", "positions_A": "-1.86 6.76 38.14; -3.75 7.74 37.21; -1.86 5.28 37.07; -3.75 4.98 37.23; -1.86 9.05 35.97; -1.86 6.33 35.60; -3.75 10.42 34.44; -1.86 7.79 34.46; -3.75 7.81 34.47; -1.86 6.55 33.02; -5.64 3.86 33.21; -3.75 7.78 31.78; -5.64 5.13 31.78; -3.75 10.45 31.79; -5.64 3.73 30.50; -1.86 6.39 30.38; -3.75 5.11 29.10; -1.86 7.78 29.11; -3.75 7.79 29.11; -1.86 6.49 27.72; -5.64 3.82 27.81; -3.75 7.78 26.43; -1.86 5.12 26.43; -3.75 5.12 26.43; -1.85 9.07 25.14; -1.85 6.40 25.04; -3.75 5.13 23.76; -1.86 7.79 23.76; -3.76 7.77 23.78; -1.85 6.52 22.35; -5.63 3.85 22.50; -3.79 7.80 21.09; -1.86 5.13 21.07; -3.74 5.22 21.11; -1.64 9.03 19.89; -1.77 6.35 19.59; -3.86 5.18 18.46; -1.85 7.87 18.53; -3.68 7.72 18.65; -2.06 9.17 17.34; -5.64 6.76 38.14; 0.02 2.40 37.21; -5.64 5.28 37.07; -3.75 10.32 37.23; 1.91 3.71 35.97; -5.64 6.33 35.60; 0.02 5.09 34.44; 1.91 2.45 34.47; 0.02 2.47 34.47; -5.64 6.55 33.02; 1.91 3.86 33.21; 0.02 2.44 31.78; 1.91 5.13 31.78; 0.02 5.11 31.79; 1.91 3.73 30.50; -5.64 6.40 30.38; 0.02 -0.23 29.10; 1.91 2.44 29.11; 0.02 2.45 29.11; -5.64 6.49 27.73; 1.91 3.82 27.81; 0.03 2.44 26.44; -5.64 5.11 26.43; 0.02 -0.23 26.43; 1.90 3.75 25.13; -5.65 6.42 25.07; 0.01 -0.23 23.75; -5.65 7.78 23.77; 0.02 2.46 23.75; -5.68 6.48 22.41; 1.92 3.81 22.45; 0.04 2.43 21.09; -5.64 5.12 21.11; -3.76 10.38 21.02; 1.74 3.67 19.79; -5.73 6.45 19.75; -7.36 5.36 18.27; 2.11 2.61 18.26; -0.16 2.46 17.90; 2.08 4.30 17.36; -1.86 1.42 38.14; 0.02 7.74 37.21; 1.91 5.28 37.07; 0.02 4.98 37.23; -1.86 3.71 35.97; 1.91 6.33 35.60; -3.75 5.09 34.44; -1.86 2.45 34.47; -3.75 2.47 34.47; -1.86 1.21 33.02; -1.86 3.86 33.21; -3.75 2.44 31.78; -1.86 5.13 31.78; -3.75 5.11 31.79; -1.86 3.73 30.50; -1.86 1.05 30.38; 0.02 5.11 29.10; -1.86 2.44 29.11; -3.75 2.44 29.10; -1.86 1.15 27.72; -1.87 3.82 27.82; 0.02 7.78 26.43; 1.91 5.11 26.43; 0.03 5.12 26.44; -1.87 3.73 25.15; -1.86 1.07 25.04; 0.03 5.10 23.75; -1.85 2.45 23.76; 0.03 7.77 23.74; -1.83 1.15 22.34; -1.88 3.85 22.49; 0.05 7.75 21.17; 1.91 5.10 21.00; 0.02 5.13 21.10; -1.91 3.65 19.88; -1.86 1.09 19.55; 0.03 5.04 18.32; -1.98 2.60 18.37; -0.01 7.51 17.98; -2.07 4.19 17.41; -2.77 8.79 6.21; -4.34 3.90 6.00; -4.34 3.90 8.41; -4.65 6.12 8.38; -2.76 8.79 10.67; -4.34 3.90 10.70; -4.33 3.91 12.97; -2.77 8.79 13.01; -2.71 8.80 15.33; -4.30 3.94 15.19; -0.25 7.01 6.21; -1.82 2.12 6.00; -1.82 2.12 8.41; -2.14 4.34 8.38; -0.25 7.01 10.69; -1.82 2.12 10.72; -1.82 2.11 13.02; -0.24 7.02 13.01; -0.23 7.06 15.26; -1.83 2.10 15.33; 2.27 5.23 6.21; -6.85 5.68 6.00; -6.86 5.68 8.41; 0.38 2.56 8.38; 2.26 5.23 10.68; -6.86 5.68 10.72; -6.87 5.68 13.02; 2.26 5.23 13.00; 2.23 5.14 15.29; -6.91 5.65 15.36; -4.65 6.12 6.21; -2.45 6.57 6.00; -2.45 6.57 8.41; -2.77 8.79 8.38; -4.66 6.12 10.67; -2.45 6.57 10.71; -2.45 6.57 13.02; -4.66 6.12 12.99; -4.71 6.18 15.27; -2.46 6.59 15.43; -2.14 4.34 6.21; 0.07 4.79 6.00; 0.06 4.79 8.41; -0.25 7.01 8.38; -2.13 4.35 10.68; 0.06 4.78 10.72; 0.05 4.78 13.03; -2.14 4.34 12.99; -2.14 4.37 15.31; 0.04 4.79 15.41; 0.38 2.56 6.21; -4.97 8.35 6.00; -4.97 8.35 8.41; 2.27 5.23 8.38; 0.37 2.56 10.67; -4.97 8.35 10.70; -4.98 8.34 12.96; 0.37 2.56 13.07; 0.34 2.53 15.45; -4.95 8.33 15.13"}, "run_times": ["structure search with the learned potential PET-MAD and D3 (180 atoms): 362 s on 16 vCPUs (AMD EPYC).", "r²SCAN+rVV10 relaxation of the stack in our DFT code (180 atoms): 952 s on 32 vCPUs (AMD EPYC).", "r²SCAN+rVV10 gating of the stack with frozen ions in our DFT code, 2 runs (180 atoms): 545 to 548 s each on 32 vCPUs (AMD EPYC).", "r²SCAN+rVV10 gating of the stack with relaxed ions in our DFT code (180 atoms): 2,942 s on 60 vCPUs (AMD EPYC).", "r²SCAN+rVV10 dielectric response of the bulk crystal in our DFT code (5 atoms): 20 s on 16 vCPUs (AMD EPYC)."]}